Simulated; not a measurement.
{"formula": "RbV4S8", "space_group": "C2/m", "property": "band gap", "method": {"name": "HSE06, without phonons or spin–orbit coupling", "program": "dft", "known_error": "In our tests on 44 magnetic insulators of 3d metals, HSE06 missed the measured gap, mostly an edge of absorption, by 0.7 eV on average, and was usually too wide."}, "notes": ["The least direct gap is taken within one spin.", "HSE06's band edges were sought on its k-mesh, at points where the ground state's bands lie at or near their edges, and where its own levels pointed to a narrower gap. So a place that symmetry doesn't fix is usually taken from those bands, and is only rough.", "HSE06 can open a false gap in a magnetic chalcogenide, pnictide or intermetallic compound of V, Cr, Fe, Co or Ni that is really a metal, or make a real gap far too wide: in one of our tests three times the measured one.", "Coordinates of k are in the reciprocal axes of the conventional cell.", "The remaining notes are on the crystal's structure and ground state.", "r²SCAN can give a metal moments that are too large, or that the real one lacks, and can choose the wrong order."], "caution": "The crystal's structure or ground state is in some doubt; see the notes after the results.", "structure": {"cell": {"a": 11.586, "b": 6.651, "c": 9.882, "beta": 122.94}, "sites": [["Rb", "2a", 0, 0, 0], ["V", "4h", 0, 0.2714, 0.5], ["V", "4i", 0.2617, 0, 0.4886], ["S", "4i", 0.0161, 0, 0.3469], ["S", "4i", 0.4997, 0, 0.3198], ["S", "8j", 0.2437, 0.244, 0.6688]], "relaxed_in": "r²SCAN", "starting_structure": "a guess, made by putting other elements into another crystal's structure, and relaxing or resizing it with learned potentials"}, "values": {"band_gap_eV": 0.37, "gap_type": "between opposite spins", "valence_top_at": "Γ", "conduction_bottom_at": "zone-boundary point k = (1, 0, −0.5)", "least_direct_gap_eV": 0.43, "least_direct_gap_at": "near k = (0.63, 0, −0.34)"}, "ground_state": {"method": "r²SCAN", "program": "dft", "energy_above_hull_meV_per_atom": 0, "band_gap_eV": 0.0, "magnetic_order": "ferromagnetic", "kind_of_order_is_decided_in_this_method": false}, "notes_on_the_results": {"notes": ["The valence top is in the minority spin, and the conduction bottom in the other.", "The remaining notes are on the crystal's structure and ground state.", "The magnetic order is undecided, since the lowest states are too close to rank with confidence.", "The ground state's bands, in r²SCAN, touch or overlap only slightly, and that functional can close a real gap."]}, "run_times": {"this_property": ["HSE06 single point with band energies, 4 runs (13 atoms, 48 k-points, spin-polarised): from 58 s (bands at 4 k-points) to 2.5 min (bands at 15 k-points) on 16 vCPUs, summing to 6.7 min.", "HSE06 single point with band energies (13 atoms, 48 k-points, bands at 4 k-points, spin-polarised): 57 s on 32 vCPUs (Intel Xeon).", "PBEsol+U single point, 5 runs (13 atoms, 12 k-points, spin-polarised): 13 to 34 s each on 4 vCPUs (Intel Xeon), summing to 1.9 min.", "PBEsol+U search for the lowest filling of the orbitals (13 atoms, 12 k-points, spin-polarised, light settings): 2.5 min on 4 vCPUs (Intel Xeon).", "PBEsol+U single point (13 atoms, 12 k-points, spin-polarised): 1.8 min on 4 vCPUs (Intel Xeon).", "Together these used 2.7 vCPU-hours."]}}